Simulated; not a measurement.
{"formula": "C18H13BrO2S", "space_group": "P2_1", "property": "effective masses", "method": {"name": "r²SCAN+rVV10 without spin–orbit coupling or phonons, as the bare bands' conductivity masses, averaged over each edge's carriers at 300 K", "program": "The DFT code and BoltzTraP2 26.3.1"}, "notes": ["A carrier's mass is the harmonic mean over directions.", "The distance to the next band is the least at one k-point, among the states within 0.1 eV of the edge.", "A density-of-states mass gives the effective density of states at 300 K, and can lie under the conductivity mass where a band isn't parabolic.", "Values are capped at 50 mₑ. A heavier mass is only rough, and the interpolation's noise can make it far too light.", "Coordinates of k are in the reciprocal axes of the conventional cell.", "The remaining notes are on the crystal's structure and ground state.", "In a crystal of molecules, the gap in r²SCAN+rVV10 was typically 35 to 45% narrower than by G₀W₀ in our tests."], "structure": {"cell": {"a": 3.873, "b": 11.018, "c": 16.803, "beta": 91.17}, "sites": [["C", "2a", 0.0207, 0, 0.3698], ["C", "2a", 0.042, 0.0365, 0.5147], ["C", "2a", 0.0874, 0.9241, 0.3065], ["C", "2a", 0.1245, 0.9656, 0.4475], ["C", "2a", 0.131, 0.0001, 0.5901], ["C", "2a", 0.1765, 0.0432, 0.0052], ["C", "2a", 0.1951, 0.5563, 0.786], ["C", "2a", 0.2304, 0.0293, 0.9229], ["C", "2a", 0.2685, 0.9404, 0.0464], ["C", "2a", 0.2749, 0.8151, 0.3186], ["C", "2a", 0.3089, 0.8549, 0.4602], ["C", "2a", 0.3205, 0.8913, 0.6037], ["C", "2a", 0.3442, 0.9064, 0.7516], ["C", "2a", 0.3647, 0.9175, 0.9017], ["C", "2a", 0.3841, 0.7822, 0.3933], ["C", "2a", 0.4083, 0.8217, 0.5382], ["C", "2a", 0.4297, 0.853, 0.6824], ["C", "2a", 0.4652, 0.8574, 0.8278], ["H", "2a", 0.0276, 0.634, 0.7737], ["H", "2a", 0.0565, 0.0556, 0.6402], ["H", "2a", 0.0995, 0.6203, 0.4945], ["H", "2a", 0.0774, 0.1249, 0.0321], ["H", "2a", 0.1234, 0.5835, 0.6384], ["H", "2a", 0.175, 0.9843, 0.7524], ["H", "2a", 0.263, 0.5541, 0.849], ["H", "2a", 0.2474, 0.9241, 0.1096], ["H", "2a", 0.3328, 0.7597, 0.2672], ["H", "2a", 0.4297, 0.5622, 0.7514], ["H", "2a", 0.4031, 0.2736, 0.3141], ["H", "2a", 0.4407, 0.2394, 0.4528], ["H", "2a", 0.4698, 0.1992, 0.5978], ["O", "2a", 0.0167, 0.4446, 0.7695], ["O", "2a", 0.359, 0.2638, 0.1672], ["S", "2a", 0.4242, 0.8302, 0.9863], ["Br", "2a", 0.1364, 0.1616, 0.8542]], "relaxed_in": "r²SCAN+rVV10", "starting_structure": "a measured one from the Crystallography Open Database"}, "values": {"electron_mass_mₑ": 29, "electron_masses_by_direction_mₑ": {"along a": 13, "along c": "over 50", "along b": "over 50"}, "electron_density_of_states_mass_mₑ": 11, "effective_density_of_conduction_states_at_300_K_per_cm3": 9.7e+20, "conduction_bottom_at": "zone-boundary point k = (0.5, 0, −0.5)", "distance_to_the_next_conduction_band_eV": 0.0, "hole_mass_mₑ": 14, "hole_masses_by_direction_mₑ": {"along a": 4.9, "along b": "over 50", "along c": "over 50"}, "hole_density_of_states_mass_mₑ": 9.1, "effective_density_of_valence_states_at_300_K_per_cm3": 6.9e+20, "valence_top_at": "Γ", "distance_to_the_next_valence_band_eV": 0.0}, "ground_state": {"method": "r²SCAN+rVV10", "program": "dft", "energy_above_hull_meV_per_atom": 227, "magnetic_order": "none"}, "notes_on_the_results": {"notes": ["Electrons, whose edge lies at the zone-boundary point k = (0.5, 0, −0.5): 12.7 mₑ along a, 61 along c and 150 along b, with a harmonic mean of 29.5. Their density-of-states mass, with all bands and valleys, is 11.5 mₑ. At the edge's own wavevector, the next band lies 0.02 eV higher. Among the states within 0.1 eV of the edge, that vertical distance falls to zero.", "Holes, whose edge lies at Γ: 4.93 mₑ along a, 120 along b and 250 along c, with a harmonic mean of 13.9. Their density-of-states mass, with all bands and valleys, is 9.10 mₑ. At the edge's own wavevector, the next band lies 0.03 eV lower. Among the states within 0.1 eV of the edge, that vertical distance falls to zero.", "The remaining notes are on the crystal's structure and ground state.", "Its volume ends 6% smaller than in the measured structure from which it began. The calculation leaves out thermal and zero-point expansion."], "on_the_method": {"known_error": "We have no test on crystals of molecules or on bands as narrow as its electrons' and holes', whose masses depend strongly on the functional, and whose real carriers often hop as small polarons."}}, "run_times": {"this_property": ["r²SCAN+rVV10 single point with band energies, 4 runs (70 atoms, 12 k-points): from 51 s (bands at 72 k-points) to 9.4 min (bands at 320 k-points) on 16 vCPUs, summing to 15 min.", "BoltzTraP2, band interpolation and Boltzmann transport (70 atoms, 6 bands, 60 irreducible k-points): 3 s on 4 vCPUs (AMD EPYC).", "Together these used 4.0 vCPU-hours."]}}